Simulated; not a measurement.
{"material": "amorphous Y₀.₇B₀.₃O₁.₀₉N₀.₂₇ on 4H-SiC", "family": "amorphous insulators on GaN and silicon carbide", "design": {"channel": "4H-SiC", "host": "Y", "guest": "B", "share": 0.3, "nitrogen": 0.2}, "what": "band alignment of amorphous Y₀.₇B₀.₃O₁.₀₉N₀.₂₇ on 4H-SiC(0001)", "method": "The line-up is the mean of 10 stacks in r²SCAN, and the insulator's edges are the median of 6 vibrating cells in dielectric-dependent PBE0. All were quenched with the learned potential PET-MAD. The channel's edges are HSE06's, with spin–orbit coupling. The code is our DFT code, but for the channel's lattice and spin–orbit shift and the permittivity, which are VASP's. The interfaces are abrupt, with no interlayer. A stack has a gap if r²SCAN gives it over 0.3 eV at its one k-point. The others are averaged in, and the barriers are unsound if they are the majority. The optical permittivity is from r²SCAN in VASP.", "check_against_measurements": {"summary": "Barriers for holes were compared with 18 photoemission values from three groups, mostly of simple oxides on GaN. A change of insulator within one group's values was 0.63 eV off, against 1.03 eV for predicting no change, but among the metal oxides alone it was hardly better than predicting no change. Barriers for electrons failed the same check (1.6 eV off, no better than no change), and oxynitrides, the interface's own dipole and the other properties are unchecked.", "properties": {"barrier for holes": {"bar": "missed, with an error in a change of 0.63 eV, where 0.5 was allowed and predicting no change gives 1.03", "least_change_taken_as_resolved": "0.65 eV"}}, "failed": {"barrier for electrons": "an error in a change of 1.63 eV, against a bar of 0.50 and 1.60 for predicting no change"}}, "known_limit": "Against 12 measured cases on GaN and SiC, ten of this method's conduction edges were within about 0.8 eV, as often high as low. MgO's was about 3 eV too low, and that of an oxide of Al and Ti 1.5 eV too high. So a change in the barrier for electrons between insulators was no better than predicting none.", "caveats": ["By our own rule, a cell is partly crystallised if its cations' strongest Bragg peak is over half a perfect crystal's. Glassy ones have 0.15 to 0.4 of it, and some lie between.", "The hybrid's gaps of these glasses can miss those of real films by about 2 eV either way. Silica's is 9.9 eV against a measured 8.9 (Afanas'ev and Stesmans, 2000), and MgO's barriers on GaN are 2.3 eV for holes and 0.1 for electrons, against a measured 1.2 and 2.8 (Supardan and colleagues, 2019)."], "percent_of_stacks_with_a_gap": 100.0, "channel_gap_ev": 3.137, "values": {"electron_barrier_ev": 0.305, "hole_barrier_ev": 1.677, "insulator_gap_ev": 5.12, "density_g_cm3": 4.38, "optical_permittivity": 3.746}, "standard_errors_of_sampling": {"electron_barrier_ev": 0.14, "hole_barrier_ev": 0.151, "insulator_gap_ev": 0.126, "density_g_cm3": 0.023, "optical_permittivity": 0.022}, "partly_crystallised_but_counted_with_the_rest": {"stacks": "0 of 10", "cells_of_the_glass": "0 of 6"}, "definitions": "The barrier for holes is the channel's valence edge less the insulator's, and that for electrons is the insulator's conduction edge less the channel's. By our own rule, the glass's valence edge passes over one filled level for every 20 anions, which in oxides usually puts it 0.2 to 0.7 eV under the highest, and with nitrogen can put it further. Its conduction edge passes over up to as many empty levels that are spread over fewer than ten atoms.", "run_times": ["r²SCAN and HSE06 on the channel's crystal in our DFT code (8 atoms): 8 s on 16 vCPUs (Intel Xeon).", "melt, quench and vibrations of the glass with PET-MAD, 6 runs (111 atoms): 1,964 to 2,758 s each on 4 vCPUs (AMD EPYC).", "r²SCAN relaxation of the glass in our DFT code, 6 runs (111 atoms): 169 to 713 s each on 16 vCPUs (Intel Xeon).", "levels of the glass in our DFT code, once with HSE06 and twice with dielectric-dependent PBE0, 6 runs (111 atoms): 288 to 372 s each on 16 vCPUs (Intel Xeon).", "melt and quench of the insulator on the channel with PET-MAD, 10 runs (283 atoms): 841 to 4,399 s each on 16 vCPUs (AMD EPYC, Intel Xeon).", "r²SCAN relaxation of the stack in our DFT code, 10 runs (379 atoms): 277 to 618 s each on 16 vCPUs (Intel Xeon)."]}